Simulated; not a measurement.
{"formula": "AlN", "space_group": "P6_3mc", "property": "point defect", "of": {"defect": "Pd on Al's site"}, "method": {"name": "r²SCAN supercell at one k-point, searched from several starting structures in PBEsol, corrected for its size, and set against HSE06's band edges, with the energies of the states that are stable or nearly so from a larger supercell of 156 atoms", "program": "VASP 6.6.1, with our DFT code for the band edges and the permittivity, and pydefect 0.10.1 for the correction", "known_error": "Twenty-nine levels of Ti to Cu, nearly all in tetrahedral semiconductors, were 0.2 eV from measured ones on average, but both in gaps of over 3.5 eV were 0.8 too high; formation energies were 0.5 eV off for Schottky and Frenkel pairs, nearly all in halides, and a like calculation of neutral oxygen vacancies was 0.8 eV off; those tests had no larger supercell and no 4d or 5d guest."}, "notes": ["Charges from +3 to −3 were calculated, in a supercell of 64 atoms whose images lie 9.6 Å apart. There, at one mean-value k-point, away from Γ, VASP relaxed 30 defect structures with PBEsol, and then, with r²SCAN, the best at each charge that the defect held. A relaxation stops, often at its first step in the second functional, once it is predicted to gain under 4 meV more in the first or 8 meV in the second, and that gain is counted. One that runs out of steps may have up to 50 meV left. The size correction (after Kumagai and Oba) uses a static permittivity of 7.7 to 9.1 by axis.", "Where Pd has a partly filled d or f shell, its levels are less sure, since r²SCAN misplaces such a shell.", "The remaining notes are on the crystal's structure and ground state.", "The gap in r²SCAN is typically 20 to 30% too narrow, by our tests."], "caution": "The crystal's structure or ground state is in some doubt; see the notes after the results.", "values": {"host_band_gap_eV": 5.6, "stable_charges": [2, 1, 0, -1, -2, -3], "transition_levels": [{"charges": "+2/+1", "above_valence_band_eV": 0.5, "below_conduction_band_eV": 5.1}, {"charges": "+1/0", "above_valence_band_eV": 1.45, "below_conduction_band_eV": 4.15}, {"charges": "0/-1", "above_valence_band_eV": 2.8, "below_conduction_band_eV": 2.8}, {"charges": "-1/-2", "above_valence_band_eV": 3.77, "below_conduction_band_eV": 1.83}, {"charges": "-2/-3", "above_valence_band_eV": 4.47, "below_conduction_band_eV": 1.13}], "formation_energy_with_fermi_level_at_valence_band_top_eV": {"+3": 3.49, "+2": 3.36, "+1": 3.87, "0": 5.31, "-1": 8.12, "-2": 11.89, "-3": 16.36}, "formation_energy_with_fermi_level_in_mid_gap_eV": 5.31, "growth_for_these_energies": {"favours_the_defect": "most", "chemical_potentials_from_elements_at_0_K_eV": {"Pd": -0.13, "Al": -2.23}, "in_equilibrium_with": ["N₂ gas at 1000 K and 1 bar", "solid Pd₁₃Al₅ (structure by analogy)"]}, "unpaired_electrons": {"+2": 1, "+1": 2, "0": 3, "-1": 2, "-2": 1, "-3": 0}, "capture_of_a_carrier": {"charge_before": -1, "captures": "hole", "zero_phonon_line_eV": 2.8, "relaxation_energy_eV": 0.51, "mean_phonon_energy_meV": 77, "huang_rhys_factor": 6.6, "classical_barrier_to_nonradiative_capture_eV": 2.6, "emission_peak_if_radiative_eV": 2.3, "emission_width_at_300_K_eV": 0.49}}, "structure": {"cell": {"a": 3.107, "c": 4.979}, "sites": [["Al", "2b", "1/3", "2/3", 0], ["N", "2b", "1/3", "2/3", 0.3816]], "relaxed_in": "r²SCAN", "starting_structure": "a measured one from the Crystallography Open Database"}, "ground_state": {"method": "r²SCAN", "program": "our DFT code", "energy_above_hull_meV_per_atom": 0, "magnetic_order": "none"}, "notes_on_the_results": {"notes": ["Aligned by the mean electrostatic potential, HSE06's valence-band top lies 0.67 eV below r²SCAN's, and its conduction-band bottom 0.02 eV above r²SCAN's, whose gap is 4.91 eV with the supercell's settings. Unless it is said below, a deep level stays put while those edges move, so its depth changes by that edge's shift.", "With r²SCAN, VASP also relaxed the states that are stable or nearly so in a larger supercell, of 156 atoms whose images lie 12.3 Å apart, and corrected them likewise. That changed their energies by −0.14 eV at +3, −0.01 eV at +2, −0.04 eV at +1, +0.01 eV at 0, +0.02 eV at −1, +0.02 eV at −2 and +0.04 eV at −3. The results include those changes, while the structures, the relaxation that follows a capture and any other state's energy are the first cell's. Counting from the valence-band top, the first cell alone gave (+2/+1) at 0.53 eV; (+1/0) at 1.40 eV; (0/−1) at 2.79 eV; (−1/−2) at 3.77 eV; (−2/−3) at 4.45 eV.", "At a charge of −1, with two unpaired electrons and 63% of the atoms' spin on one Pd, it has 4 N at 2.16 Å, where Al had 4 N at 1.89 Å. At a charge of −2, with one unpaired electron and 69% of the atoms' spin on one Pd, it has 4 N at 2.16 to 2.39 Å, where Al had 4 N at 1.89 Å, and lies 0.3 Å off the site. At a charge of 0, with three unpaired electrons and 55% of the atoms' spin on one Pd, it has 4 N at 2.10 Å, where Al had 4 N at 1.89 Å. At a charge of +1, with two unpaired electrons and 49% of the atoms' spin on one Pd, it has 4 N at 2.02 to 2.06 Å, where Al had 4 N at 1.89 Å. At a charge of −3, it has 4 N at 2.18 to 2.37 Å, where Al had 4 N at 1.89 Å, and lies 0.4 Å off the site.", "At a charge of −1 the defect can capture a hole from the valence-band top, which frees 2.80 eV. The atoms then move, by 1.1 amu^½ Å in mass-weighted distance, and give 0.51 eV to phonons, so the emission peaks at 2.30 eV. Of that relaxation, 0.23 eV is the correction for the cell's size, mostly for the ions' polarisation beyond it. The motion and its forces are only those within the cell. By the forces that set off that motion, the phonons' mean energy is 77 meV, and so the Huang–Rhys factor is 6.6. That makes the band 0.46 eV wide at half its height in the cold, and 0.49 eV at 300 K. The two states' parabolas cross 2.6 eV up, which is the classical barrier to capture without light. Any error in HSE06's gap passes into these energies. Stiff modes rule the phonons' mean energy, so the Huang–Rhys factor is a lower bound. This isn't the light of a transition within Pd's own d or f shells, which wasn't calculated. In our tests in GaN, this method's emission peaks were 0.15 to 0.9 eV too low.", "N₂ is taken as no richer than at 1000 K and 1 bar, and all else is at 0 K. With the Fermi level less than 0.15 eV below the conduction-band bottom its energy is below zero, so it would form until it had pushed the Fermi level back.", "At a charge of +3, where it isn't stable, the last carriers may be the band's own, which only so small a cell holds near the defect. The size correction reaches 2.5 eV in the first supercell, so the energy at a charge of +3 and −3 is less sure. The level (+2/+1) lies inside r²SCAN's own valence band, and would leave the gap if it moved with that edge to HSE06's. Its structure at a charge of +2 isn't described here, and may differ by bonds that are broken or made. Each charge's spin was chosen at a k-point that splits degenerate levels, and in PBEsol unless another came close there, so a higher one may be the true one. Only the nearest neighbours are listed, so longer bonds may be left out. HSE06 often makes so wide a gap too narrow, by a few tenths of an eV or, in the widest, by over 2 eV, so levels may lie further from one edge or both than is given, and one just inside the true gap may be missed. The edges' error also passes into the formation energies of charged states, and of those with a shallow or localised carrier.", "The functionals r²SCAN, HSE06 and DD-RSH-CAM agree that this defect can turn positive (a donor level) or negative (an acceptor level), and that it is stable at a charge of +2, +1, 0, −1, −2 and −3. A level counts here however deep it is, and needn't dope the crystal. Of the levels that can be compared, (+2/+1) differs most: r²SCAN, HSE06 and DD-RSH-CAM put it 9%, 3% and 8% of the way up their gaps, and differ by 6% of the gap. These results aren't independent: each hybrid starts from r²SCAN's structures and spins and tries no other charge, and r²SCAN takes HSE06's band edges.", "Across a series of dopants on Al's site in this crystal, r²SCAN, HSE06 and DD-RSH-CAM mostly agree on the trend of the levels that all three give as values. Among 11 dopants, 52 pairs of those levels have the same charges and lie at least 5% of the gap apart in some functional, and all three put 49 of these pairs in the same order. That leaves out any level that one of them doesn't settle, on which they may agree less. On whether a dopant can turn positive, negative, both or neither anywhere in the gap, they agree for 10 of the 13 whose stable charges all three give.", "The remaining notes are on the crystal's structure and ground state.", "Only estimates put some other structures of this formula higher, so one may still be lower. They rest partly on a stored DFT result in our DFT code's r²SCAN, and partly on structures that a learned potential relaxed, and DFT didn't."]}, "run_times": {"this_property": ["Our DFT code, r²SCAN single point (4 atoms, 320 k-points): 4 s on 4 vCPUs (AMD EPYC).", "Our DFT code, HSE06 single point (4 atoms, 144 k-points): 3 s on 16 vCPUs (AMD EPYC).", "Our DFT code, r²SCAN single point with band energies (4 atoms, 600 k-points, bands at 4 k-points): 4 s on 4 vCPUs (AMD EPYC).", "Our DFT code, r²SCAN DFPT Γ-point phonons, permittivity and Born charges with their ground state (4 atoms, 320 k-points, further k-points of its own for the field's response): 8 s on 4 vCPUs (Intel Xeon).", "pydefect, finite-size charge corrections, 39 runs: 1 to 3 s each on 4 vCPUs (AMD EPYC), summing to 98 s.", "Its runs, timed or not, include those on the perfect crystal, and any on an element, but not those behind its hull of competing phases."]}}